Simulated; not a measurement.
{"formula": "Ti2Si2O7", "space_group": "C2/m", "property": "shifts of the vibrations at Γ with pressure", "method": {"name": "harmonic modes at Γ, from force constants by displacements in r²SCAN+U, in cells with 2% less and more volume, with the shape and atoms relaxed, in the same magnetic order", "program": "The DFT code, with our own scripts for the modes and their slopes", "known_error": "We haven't tested a magnet's slopes against measurement, but in 14 insulators without moments, half of 62 measured slopes, all under 10 cm⁻¹ per GPa, were met within 0.4."}, "notes": ["A Grüneisen parameter is −d ln ν/d ln V, and a slope is that times the frequency over the bulk modulus, both at zero pressure and 0 K.", "A line whose frequency is imaginary or zero is given no shift.", "In our tests, two codes' Grüneisen parameters differed by up to 0.15 for lines above 170 cm⁻¹, and mostly by up to 0.4 for those from 90 to 150, and none under 90 was compared. For a line near 90 cm⁻¹ that pressure softens fast, they were −5.9 and −4.4.", "Polar modes are taken at their transverse frequencies.", "The magnetic order lowers the symmetry, and so splits some lines. Their means are given.", "The cell's angles change too, so the axes' changes needn't add up to the volume's.", "A negative frequency is an imaginary one.", "Wavevectors q are in the reciprocal axes of the conventional cell.", "The remaining notes are on the crystal's structure and ground state.", "r²SCAN+U can choose the wrong magnetic order, or give one to a crystal that really has none.", "A U can give moments to a compound with one d electron that really has none, as it does the metal SrVO₃, and VO₂, whose ions really pair."], "caution": "Some of these results are doubtful; see the notes after them.", "structure": {"cell": {"a": 6.401, "b": 8.435, "c": 4.606, "beta": 101.97}, "sites": [["Ti", "4g", 0, 0.3106, 0], ["Si", "4i", 0.2282, 0, 0.4067], ["O", "2c", 0, 0, 0.5], ["O", "4i", 0.3957, 0, 0.7249], ["O", "8j", 0.2397, 0.1589, 0.2075]], "relaxed_in": "r²SCAN+U (U = 1.4 eV on Ti)", "starting_structure": "a calculated one from the Open Quantum Materials Database"}, "values": {"highest_mode_slope_cm-1_per_GPa": null, "highest_mode_gruneisen_parameter": null, "least_gruneisen_parameter_of_modes_from_50_cm-1": null, "modes": [{"frequency_cm-1": -48, "symmetry": "Bg", "allowed_in": "Raman", "gruneisen_parameter": null, "slope_cm-1_per_GPa": null, "kinetic_energy_and_motion": "Ti 85%"}, {"frequency_cm-1": 147, "symmetry": "Au", "allowed_in": "infrared", "gruneisen_parameter": null, "slope_cm-1_per_GPa": null, "kinetic_energy_and_motion": "O 89%; bends Si₂O₇ groups"}, {"frequency_cm-1": 168, "symmetry": "Bu", "allowed_in": "infrared", "gruneisen_parameter": null, "slope_cm-1_per_GPa": null, "kinetic_energy_and_motion": "O 92%; bends Si₂O₇ groups"}, {"frequency_cm-1": 204, "symmetry": "Bg", "allowed_in": "Raman", "gruneisen_parameter": null, "slope_cm-1_per_GPa": null, "kinetic_energy_and_motion": "O 81%; turns Si₂O₇ groups"}, {"frequency_cm-1": 249, "symmetry": "Ag", "allowed_in": "Raman", "gruneisen_parameter": null, "slope_cm-1_per_GPa": null, "kinetic_energy_and_motion": "Ti 65%, O 19%, Si 16%"}, {"frequency_cm-1": 253, "symmetry": "Au", "allowed_in": "infrared", "gruneisen_parameter": null, "slope_cm-1_per_GPa": null, "kinetic_energy_and_motion": "O 97%; bends Si₂O₇ groups"}, {"frequency_cm-1": 263, "symmetry": "Bu", "allowed_in": "infrared", "gruneisen_parameter": null, "slope_cm-1_per_GPa": null, "kinetic_energy_and_motion": "Ti 50%, Si 29%, O 21%"}, {"frequency_cm-1": 289, "symmetry": "Bg", "allowed_in": "Raman", "gruneisen_parameter": null, "slope_cm-1_per_GPa": null, "kinetic_energy_and_motion": "Ti 63%, O 24%"}, {"frequency_cm-1": 297, "symmetry": "Ag", "allowed_in": "Raman", "gruneisen_parameter": null, "slope_cm-1_per_GPa": null, "kinetic_energy_and_motion": "O 80%, Ti 18%; turns Si₂O₇ groups"}, {"frequency_cm-1": 304, "symmetry": "Bu", "allowed_in": "infrared", "gruneisen_parameter": null, "slope_cm-1_per_GPa": null, "kinetic_energy_and_motion": "O 52%, Ti 44%"}, {"frequency_cm-1": 360, "symmetry": "Bu", "allowed_in": "infrared", "gruneisen_parameter": null, "slope_cm-1_per_GPa": null, "kinetic_energy_and_motion": "O 86%; bends Si₂O₇ groups"}, {"frequency_cm-1": 372, "symmetry": "Bg", "allowed_in": "Raman", "gruneisen_parameter": null, "slope_cm-1_per_GPa": null, "kinetic_energy_and_motion": "O 85%; bends Si₂O₇ groups"}, {"frequency_cm-1": 394, "symmetry": "Au", "allowed_in": "infrared", "gruneisen_parameter": null, "slope_cm-1_per_GPa": null, "kinetic_energy_and_motion": "Ti 49%, O 40%; stretches Ti–O"}, {"frequency_cm-1": 400, "symmetry": "Ag", "allowed_in": "Raman", "gruneisen_parameter": null, "slope_cm-1_per_GPa": null, "kinetic_energy_and_motion": "O 96%; bends Si₂O₇ groups"}, {"frequency_cm-1": 431, "symmetry": "Ag", "allowed_in": "Raman", "gruneisen_parameter": null, "slope_cm-1_per_GPa": null, "kinetic_energy_and_motion": "O 84%; bends Si₂O₇ groups"}, {"frequency_cm-1": 433, "symmetry": "Bg", "allowed_in": "Raman", "gruneisen_parameter": null, "slope_cm-1_per_GPa": null, "kinetic_energy_and_motion": "O 69%, Ti 21%; turns Si₂O₇ groups"}, {"frequency_cm-1": 491, "symmetry": "Bu", "allowed_in": "infrared", "gruneisen_parameter": null, "slope_cm-1_per_GPa": null, "kinetic_energy_and_motion": "O 51%, Si 30%, Ti 19%; bends Si₂O₇ groups"}, {"frequency_cm-1": 497, "symmetry": "Ag", "allowed_in": "Raman", "gruneisen_parameter": null, "slope_cm-1_per_GPa": null, "kinetic_energy_and_motion": "Si 47%, O 41%; bends Si₂O₇ groups"}, {"frequency_cm-1": 501, "symmetry": "Au", "allowed_in": "infrared", "gruneisen_parameter": null, "slope_cm-1_per_GPa": null, "kinetic_energy_and_motion": "O 79%, Si 20%; bends Si₂O₇ groups"}, {"frequency_cm-1": 519, "symmetry": "Bu", "allowed_in": "infrared", "gruneisen_parameter": null, "slope_cm-1_per_GPa": null, "kinetic_energy_and_motion": "O 79%, Si 16%; bends Si₂O₇ groups"}, {"frequency_cm-1": 546, "symmetry": "Bg", "allowed_in": "Raman", "gruneisen_parameter": null, "slope_cm-1_per_GPa": null, "kinetic_energy_and_motion": "O 62%, Si 26%; bends Si₂O₇ groups"}, {"frequency_cm-1": 594, "symmetry": "Au", "allowed_in": "infrared", "gruneisen_parameter": null, "slope_cm-1_per_GPa": null, "kinetic_energy_and_motion": "O 94%; bends Si₂O₇ groups"}, {"frequency_cm-1": 683, "symmetry": "Ag", "allowed_in": "Raman", "gruneisen_parameter": null, "slope_cm-1_per_GPa": null, "kinetic_energy_and_motion": "Si 62%, O 36%; stretches Si–O symmetrically"}, {"frequency_cm-1": 828, "symmetry": "Bu", "allowed_in": "infrared", "gruneisen_parameter": null, "slope_cm-1_per_GPa": null, "kinetic_energy_and_motion": "O 86%; stretches Si–O"}, {"frequency_cm-1": 853, "symmetry": "Au", "allowed_in": "infrared", "gruneisen_parameter": null, "slope_cm-1_per_GPa": null, "kinetic_energy_and_motion": "O 60%, Si 40%; stretches Si–O antisymmetrically"}, {"frequency_cm-1": 896, "symmetry": "Bu", "allowed_in": "infrared", "gruneisen_parameter": null, "slope_cm-1_per_GPa": null, "kinetic_energy_and_motion": "O 62%, Si 38%; stretches Si–O antisymmetrically"}, {"frequency_cm-1": 921, "symmetry": "Bg", "allowed_in": "Raman", "gruneisen_parameter": null, "slope_cm-1_per_GPa": null, "kinetic_energy_and_motion": "O 63%, Si 36%; stretches Si–O antisymmetrically"}, {"frequency_cm-1": 937, "symmetry": "Ag", "allowed_in": "Raman", "gruneisen_parameter": null, "slope_cm-1_per_GPa": null, "kinetic_energy_and_motion": "O 72%, Si 28%; stretches Si–O"}, {"frequency_cm-1": 944, "symmetry": "Ag", "allowed_in": "Raman", "gruneisen_parameter": null, "slope_cm-1_per_GPa": null, "kinetic_energy_and_motion": "O 72%, Si 28%; stretches Si–O"}, {"frequency_cm-1": 1173, "symmetry": "Bu", "allowed_in": "infrared", "gruneisen_parameter": null, "slope_cm-1_per_GPa": null, "kinetic_energy_and_motion": "O 86%; stretches Si–O antisymmetrically"}], "bulk_modulus_GPa": 180, "percent_change_of_axes_for_1_percent_of_volume": {"a": 0.22, "b": 0.45, "c": 0.33}}, "ground_state": {"method": "r²SCAN+U", "program": "dft", "energy_above_hull_meV_per_atom": 3, "magnetic_order": "antiferromagnetic"}, "notes_on_the_results": {"notes": ["An imaginary frequency means that in r²SCAN+U the crystal would distort along that vibration. Moving the atoms along the vibration at 48i cm⁻¹ would lower the space group to P-1.", "No shift counts as a value, since the structure is unstable as calculated.", "Its harmonic spectrum, by frozen waves, has a mode of 149i cm⁻¹ at q = (0, 0, 1/2), so the crystal may distort at 0 K, and all of this is for the undistorted structure."]}, "run_times": {"this_property": ["r²SCAN+U relaxation in a fixed cell, 9 runs (11 atoms, 324 k-points, spin-polarised): from 21 s (3 steps) to 45 s (5 steps) on 16 vCPUs (AMD EPYC), summing to 4.8 min.", "r²SCAN+U finite-difference Γ-point phonons with their ground state, 3 runs (11 atoms, 144 k-points, spin-polarised): 3.9 to 6.7 min each on 16 vCPUs (AMD EPYC), summing to 16 min.", "Together these used 5.5 vCPU-hours."]}}